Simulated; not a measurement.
{"formula": "CuScAs2O7", "space_group": "C2", "property": "spin–orbit splittings at the band edges", "method": {"name": "r²SCAN with spin–orbit coupling", "program": "dft", "known_error": "In our tests on 11 semiconductors with no atom heavier than tellurium, r²SCAN's split-off energies were typically 5% under the measured ones (in Carrier and Wei, arXiv:cond-mat/0403409), while its gaps are usually too narrow, and its spin splittings have had only one test against measurement (Sakano et al., arXiv:1205.3005)."}, "notes": ["The bands, and so the gap, were made self-consistent with spin–orbit coupling, with no atom moved.", "Coordinates of k are in the reciprocal axes of the conventional cell.", "The remaining notes are on the crystal's structure and ground state.", "r²SCAN binds monovalent Cu in oxides too weakly against divalent Cu and the metal, by about 0.1 eV for each Cu atom in our test against measurement. So it makes Cu₂O unstable against CuO and Cu, though the real one is stable.", "r²SCAN puts Cu's and Ag's filled d levels too high, so such a compound's gap is typically 0.8 to 1.5 eV too narrow, and can close."], "caution": "Some of these results are doubtful; see the notes after them.", "structure": {"cell": {"a": 6.86, "b": 8.476, "c": 4.922, "beta": 103.93}, "sites": [["Cu", "2a", 0, 0, 0], ["Sc", "2a", 0, 0.6251, 0], ["As", "4c", 0.2104, 0.2865, 0.4104], ["O", "2b", 0, 0.2044, 0.5], ["O", "4c", 0.1155, 0.8075, 0.2853], ["O", "4c", 0.1559, 0.4624, 0.2656], ["O", "4c", 0.246, 0.1485, 0.1795]], "relaxed_in": "r²SCAN", "starting_structure": "a calculated one from the Open Quantum Materials Database"}, "values": {"r²SCAN_gap_without_the_coupling_eV": 0.57, "r²SCAN_gap_with_the_coupling_eV": 0.56, "valence_top_at": "near k = (0.11, 0, 0.42)", "conduction_bottom_at": "Γ", "valence_spin_splitting_meV": 9, "valence_spin_splitting_coefficient_α_eV_Å": 0.05, "conduction_spin_splitting_meV": 0, "conduction_spin_splitting_coefficient_α_eV_Å": "under 0.05"}, "ground_state": {"method": "r²SCAN", "program": "dft", "energy_above_hull_meV_per_atom": 60, "magnetic_order": "none"}, "notes_on_the_results": {"notes": ["r²SCAN's gap with the coupling, 0.56 eV, is well under HSE06's with spin–orbit coupling, 2.12, which can make the spin splittings many times too large.", "Without the coupling, neither edge is a threefold level that lies clear of the other bands, so no split-off energy is given.", "Spins at the valence edge: the band's two branches lie 9.0 meV apart. The edge lies 0.132 Å⁻¹ from the zone-boundary point k = (0, 0, 0.5), where time reversal makes them meet, and 2.0 meV higher than the band there. Near that point they part by 2αk, with a linear coefficient α of 0.05 eV Å roughly along [1 0 3] and under 0.05 across it. The spins point towards the point or away from it, in a radial pattern, one way where k lies along [0 1 0] and the other way where it lies across that. Their component along any one axis makes up at most 61% of their squared length, with each direction of k weighted by its splitting squared. Rashba's pattern makes up 3% of the spins' squared length, with the same weights.", "Spins at the conduction edge: the band's two branches lie within 1 meV of each other. Near Γ they have no splitting that is linear in k, or one with a coefficient under 0.05 eV Å. The fit gives about 0.028, which is too small to be resolved here."]}, "run_times": {"this_property": ["r²SCAN+SOC single point with band energies (11 atoms, 120 k-points, with a search for the band edges over many further k-points): 34 s on 16 vCPUs (AMD EPYC)."]}}